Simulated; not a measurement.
{"formula": "CaV4O6", "space_group": "Cmcm", "property": "surface energy and work function", "of": {"face": "(1 3 0)", "termination": "half a plane of CaO, with O at 0.34 Å beneath it as cut"}, "method": {"name": "r²SCAN on a slab", "program": "dft", "known_error": "In our r²SCAN tests on four faces of Fe and Ni, work functions were 0.25 to 1.0 eV too low, and Fe's mean surface energy matched measurement; other magnets' are untested."}, "notes": ["The slab was started in the crystal's magnetic order, and no other was tried at the face.", "The surface stress is rough: in our test on one face of a metal, it went from 0.8 to 1.9 N/m with the mesh and the thickness.", "The moments are sizes, for each element's outermost atoms, however deep those lie. Each is within a sphere whose radius is about 0.4 of its atom's shortest bond, so a change in that bond at the face changes the value by that alone.", "The cut leaves half of one plane on each side, and a face that ends in a whole plane can have very different values.", "The cut breaks 15.8 V–O (2.06 to 2.17 Å) and 5.9 Ca–O (2.30 to 2.39 Å) bonds per nm², for the two new faces together.", "The slab's atoms weren't shaken in DFT, so any distortion that orders the orbitals at the face may have been missed. In our tests with a U on six faces whose ions have a choice of orbitals, shaking lowered two surface energies, by 12 and 23%.", "The slab is bare and stoichiometric. A learned potential (PET-OMat) chose its cut and starting positions, from which r²SCAN relaxed it. A reconstruction may have been missed, and no other thickness was tried.", "The remaining notes are on the crystal's structure and ground state.", "r²SCAN can choose the wrong magnetic order, or give one to a crystal that really has none."], "caution": "Some of these results are doubtful; see the notes after them.", "values": {"surface_energy_J_per_m2": 1.17, "work_function_eV": 2.28, "tensile_surface_stress_averaged_over_directions_N_per_m": 2.2, "outer_atoms_move_out_from_slab_middle_A": {"O": 0.0, "Ca": -0.09}, "moment_within_spheres_of_topmost_atoms_μB": {"V": 1.53}, "their_moment_within_spheres_in_the_crystal_μB": {"V": 1.69}}, "structure": {"cell": {"a": 3.03, "b": 9.818, "c": 15.266}, "sites": [["Ca", "4c", 0, 0.1572, 0.25], ["V", "8f", 0, 0.0929, 0.6338], ["V", "8f", 0, 0.358, 0.5422], ["O", "4a", 0, 0, 0], ["O", "4c", 0, 0.8333, 0.25], ["O", "8f", 0, 0.2733, 0.0834], ["O", "8f", 0, 0.4562, 0.6551]], "relaxed_in": "r²SCAN", "starting_structure": "a calculated one from the Materials Project", "slab": {"atoms": 132, "thickness_A": 13.5, "surface_cell": {"a": 6.63, "b": 15.27, "gamma": 90.0}}}, "ground_state": {"method": "r²SCAN", "program": "dft", "energy_above_hull_meV_per_atom": 4, "magnetic_order": "antiferromagnetic"}, "notes_on_the_results": {"notes": ["In r²SCAN+U (U = 1 eV on V) the crystal has a gap of 0.11 eV. Here it's relaxed and cut without the U, which our slabs keep only for closed shells, or for magnets with a clear gap. The slab's d or f electrons may still have settled in other orbitals than the crystal's, which isn't checked directly.", "The remaining notes are on the crystal's structure and ground state.", "In its magnetic order, a distortion strains the crystal by up to 0.8% and shifts atoms by up to 0.05 Å, which is averaged out in the structure that is given.", "Without a U, the gap in r²SCAN of a compound with moments on an open d shell can be several times too narrow."]}, "run_times": {"this_property": ["The learned potential PET-OMat, first guess at the structure, which DFT may not use (44 atoms): 10 s on 4 vCPUs (AMD EPYC).", "The learned potential PET-OMat, screening and relaxations of candidate slabs, 5 runs: from 11 s (at most 96 atoms) to 5.6 min (at most 200 atoms, 6 faces) on 16 vCPUs, summing to 14 min.", "r²SCAN relaxation in a fixed cell, 3 runs (spin-polarised, cell with vacuum): from 3.5 min (44 atoms, 42 k-points, 6 steps) to 14 min (132 atoms, 18 k-points, 9 steps) on 16 vCPUs (AMD EPYC), summing to 22 min.", "r²SCAN single point, 6 runs (spin-polarised): from 1.7 min (44 atoms, 495 k-points) to 13 min (132 atoms, 36 k-points, cell with vacuum) on 16 vCPUs (AMD EPYC), summing to 29 min.", "r²SCAN single point with band energies (132 atoms, 36 k-points, bands at 14 k-points, spin-polarised, cell with vacuum): 9.0 min on 16 vCPUs (AMD EPYC).", "Together these used 20 vCPU-hours.", "These runs were for 3 cuts of its faces together."]}}